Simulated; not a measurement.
{"formula": "Sc2Co3Pt", "space_group": "R-3m", "property": "optical response and colour of a metal", "method": {"name": "r²SCAN", "program": "dft", "known_error": "In our tests on 21 metals, its reflectance near 633 nm missed the measured one by 4 percentage points in the median, but by 19 to 28 in copper, TiN and AuAl₂, and in an earlier test by 38 in VN."}, "notes": ["The spectrum is that of independent particles, without local fields or spin–orbit coupling. The free electrons' damping isn't calculated, but taken as 0.1 eV. The transitions between bands are smeared by 0.1 eV, and their lifetimes, which would smooth peaks and dips, are left out.", "A reflectance is a flat surface's at normal incidence, and the colour is that of its mirror reflection in daylight. They and ε are means over polarisations. The film is free-standing and has that mean ε, and the sunlight is AM1.5G. The sphere is far smaller than the wavelength, and a value for a range is a mean over photon energy.", "These are the figures of the magnetic order that is given, and can change much with that order. The plasma energy and colour can be far off if the moments are false.", "The lowest plasmon is taken as the first energy at which ε₁ rises through zero with an ε₂ under 2, or under 5 if that zero is sharp. The strongest peak of energy loss can lie far higher. Over 8 eV ε₁ often grazes zero, so the plasmon can be many eV wide, and another zero could have counted. Its energy hasn't been tested against measurement.", "The remaining notes are on the crystal's structure and ground state.", "r²SCAN puts the magnetic metals Cr, Fe and Co too low in energy beside many of their compounds, so one that has been made can seem unstable, most of all where that element is among its competing phases.", "r²SCAN can give a metal moments that are too large, or that the real one lacks, and can choose the wrong order."], "structure": {"cell": {"a": 4.805, "c": 13.248}, "sites": [["Sc", "6c", 0, 0, 0.3855], ["Co", "9d", 0.5, 0, 0.5], ["Pt", "3a", 0, 0, 0]], "relaxed_in": "r²SCAN", "starting_structure": "a calculated one from the Alexandria database"}, "values": {"unscreened_plasma_energy_of_free_electrons_eV": 3.31, "least_unscreened_plasma_energy_over_polarisations_eV": 3.02, "polarisation_of_plasmon_and_onset": "across c", "lowest_plasmon_eV": 11.53, "interband_onset_eV": null, "reflectance_percent": {"450 nm": 54, "550 nm": 59, "633 nm": 63, "650 nm": 63}, "permittivity_at_633_nm": {"ε1": -6.6, "ε2": 27}, "interband_ε2": {"0.5 eV": 40, "0.75 eV": 50, "1 eV": 54, "1.25 eV": 39, "1.5 eV": 35, "2 eV": 25, "3 eV": 14, "5 eV": 8.1}, "plasmonic_quality_−ε1/ε2_at_633_nm": 0.25, "colour_CIELAB": {"L*": 82, "a*": 2, "b*": 5, "C*": 5}, "sunlight_absorbed_by_an_opaque_piece_percent": 39, "daylight_through_a_10_nm_film_percent": 21, "width_of_hyperbolic_range_eV": 0.0, "absorption_of_a_small_sphere_in_water_um2_per_um3": {"400 to 700 nm": 15, "700 to 1350 nm": 3.7}, "mean_interband_ε2_from_800_to_2500_nm": 45}, "ground_state": {"method": "r²SCAN", "program": "dft", "energy_above_hull_meV_per_atom": 8, "magnetic_order": "ferromagnetic"}, "notes_on_the_results": {"notes": ["The free electrons' plasma energy is 3.31 eV (3.5 across c and 3.0 along c). The plasmon is given for light polarised across c, where the crystal conducts best. That polarisation's ε₁ first rises through zero at 0.47 eV, but with an ε₂ of 50 that is too damped to count as a plasmon. The lowest zero that is sharp, or has little loss, is the plasmon at 11.53 eV.", "Up to 8 eV, the mean ε₂ of the transitions between bands has a local peak of 53 at 1.0 eV. For light polarised across c, the ε₂ of the transitions between bands is already over 1 at 0.3 eV, the lowest energy that is looked at, so no onset is given. A clear window, in which it stays under 1 just above the plasmon, is looked for only where the plasmon lies under 5 eV.", "At 633 nm, depending on the polarisation, it reflects 62% across c and 65% along c, a contrast of 3 points.", "The absorption of a small sphere of it in water has no strong, clear peak between 0.5 and 5 eV, but rises to 62 μm² per μm³ by 5 eV. The sphere's plasmon needs ε₁ near −3.5 and a small ε₂.", "From 1.09 eV to 1.33 eV, ε₁ is negative for one polarisation and positive for another, and that is the widest of several such stretches. But to count as hyperbolic it has to be larger in size than ε₂ in both, and no such range is 0.05 eV wide. Within that stretch it comes nearest at 1.17 eV, where ε is −5.4 + 45i across c and 6.5 + 50i along c."]}, "run_times": {"this_property": ["r²SCAN single point with independent-particle optics (6 atoms, 1,200 k-points, 106 bands, k·p interpolation between the k-points, spin-polarised): 2.9 min on 4 vCPUs (AMD EPYC)."]}}